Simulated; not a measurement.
{"formula": "Sc5ZrCo4", "space_group": "P4/mmm", "property": "relaxed structure and formation energy", "method": {"name": "r²SCAN", "program": "dft", "known_error": "On magnetic metals in our tests, it missed measured formation enthalpies by 0.08 eV per atom and volumes by 2% on average. Its competing phases and elements may have used one too. Put on one zero, their energies agreed within 0.13 meV per atom in nine of ten, but about one magnetic run in fifty ended in another state."}, "notes": ["A learned potential took the relaxation's first steps, and DFT finished it. No distortion of lower symmetry was looked for, except any that an order of spins or orbitals brings, so the crystal may be unstable against one.", "The hull is built from a list of measured and predicted phases of these elements, in the same method. Most of those were relaxed by a learned potential and then loosely by DFT, which in a few left the potential's cell as it was.", "In our tests the cohesive energies of 22 transition metals missed by 0.4 eV per atom on average, and a compound carries its elements' errors in proportion.", "The states at the Fermi level are averaged over about 0.1 eV.", "A label such as Sc1 counts that element's sites, in the structure's order.", "Our list of phases has no other structure of this formula, so none was compared.", "r²SCAN puts the magnetic metals Cr, Fe and Co too low in energy beside many of their compounds, so one that has been made can seem unstable, most of all where that element is among its competing phases. In our tests, the formation energies of CoSb, Co₂P, Zr₂Co, HfCo₂, FeGe, FeSi and Cr₃Si lay about 0.1 to 0.2 eV per atom above measured ones, but those of Pt's alloys with Cr or Fe (CrPt₃, FePt, FePt₃ and Fe₃Pt) lay about as far below.", "r²SCAN can give a metal moments that are too large, or that the real one lacks, and can choose the wrong order."], "structure": {"cell": {"a": 3.156, "c": 17.268}, "sites": [["Sc", "1a", 0, 0, 0], ["Sc", "2g", 0, 0, 0.1814], ["Sc", "2g", 0, 0, 0.3615], ["Zr", "1d", 0.5, 0.5, 0.5], ["Co", "2h", 0.5, 0.5, 0.0917], ["Co", "2h", 0.5, 0.5, 0.2752]], "relaxed_in": "r²SCAN", "before_relaxation": {"source": "a calculated one from the Alexandria database", "space_group": "P4/mmm", "cell": {"a": 3.135, "c": 17.175}, "sites": [["Sc", "1a", 0, 0, 0], ["Sc", "2g", 0, 0, 0.181], ["Sc", "2g", 0, 0, 0.3605], ["Zr", "1d", 0.5, 0.5, 0.5], ["Co", "2h", 0.5, 0.5, 0.0909], ["Co", "2h", 0.5, 0.5, 0.2734]]}}, "values": {"formation_energy_eV_per_atom": -0.225, "energy_above_hull_meV_per_atom": 35, "cohesive_energy_eV_per_atom": 4.7, "band_gap_eV": 0.0, "states_at_fermi_level_per_eV_per_atom": 0.49, "unenhanced_sommerfeld_coefficient_mJ_per_K2_per_mol_of_atoms": 1.16, "density_g_per_cm3": 5.33, "volume_Å3_per_atom": 17.2, "magnetic_order": "antiferromagnetic", "kind_of_order_is_decided_in_this_method": true, "net_moment_μB_per_formula_unit": 0.0, "dimensions_of_bonding": 3, "is_polar": false, "nearest_neighbours_Å": {"Sc–Co": 2.68, "Zr–Zr": 3.16}, "neighbours": {"Sc1": "8 Co at 2.74 Å and 6 Sc (2 at 3.13 and 4 at 3.16 Å)", "Sc2": "8 Co (4 at 2.72 and 4 at 2.76 Å) and 6 Sc (1 at 3.11, 1 at 3.13 and 4 at 3.16 Å)", "Sc3": "4 Co at 2.68 Å, 5 Sc (1 at 3.11 and 4 at 3.16 Å) and 4 Zr at 3.27 Å", "Zr": "4 Zr at 3.16 Å and 8 Sc at 3.27 Å [cuboctahedron]", "Co1": "8 Sc (4 at 2.72 and 4 at 2.74 Å) and 6 Co (4 at 3.16 and 2 at 3.17 Å)", "Co2": "8 Sc (4 at 2.68 and 4 at 2.76 Å) and 5 Co (4 at 3.16 and 1 at 3.17 Å)"}, "shortest_distances_of_other_pairs_Å": {"Zr–Co": 3.88}, "lowest_mixture_of_other_formulas": [{"formula": "Sc3ZrCo4", "space_group": "P4/mmm", "share_of_atoms": 0.8, "formation_energy_eV_per_atom": -0.325, "structure_is_from": "Alexandria"}, {"formula": "Sc", "share_of_atoms": 0.2}], "energy_above_that_mixture_meV_per_atom": 35}, "notes_on_the_results": {"notes": ["The formation energy is relative to hcp Sc (ferromagnetic in r²SCAN, unlike the real metal; the moments lower it by about 40 meV per atom), ω-Zr (lower in r²SCAN than its usual form) and ferromagnetic fcc Co (lower in r²SCAN than its usual form).", "The relaxed crystal is itself among the listed phases, one from Alexandria."]}, "run_times": {"relaxation_and_ground_state": ["The learned potential PET-OMat, first guess at the structure, which DFT may not use (10 atoms): 7 s on 4 vCPUs (Intel Xeon).", "r²SCAN single point, 2 runs (10 atoms, spin-polarised): 26 s (50 k-points) and 40 s (324 k-points, light settings) on 4 vCPUs (Intel Xeon).", "r²SCAN single point, 2 runs (20 atoms, 196 k-points, spin-polarised, light settings): 84 to 89 s each on one H100 GPU.", "r²SCAN single point, 2 runs (20 atoms, 200 k-points, spin-polarised, light settings): 2.0 to 3.6 min each on 16 vCPUs.", "r²SCAN relaxation, 2 runs (spin-polarised): 4 s (10 atoms, 288 k-points, 5 steps) and 5 s (20 atoms, 242 k-points, 4 steps) on one H100 GPU.", "r²SCAN relaxation, 2 runs (10 atoms, spin-polarised): 71 s (484 k-points, 4 steps) and 89 s (288 k-points, 7 steps) on 4 vCPUs.", "r²SCAN relaxation, 2 runs (spin-polarised, 5 steps): 27 s (10 atoms, 288 k-points) and 31 s (20 atoms, 144 k-points) on 16 vCPUs (AMD EPYC).", "r²SCAN single point, 29 runs: from 12 s (10 atoms, 324 k-points, light settings) to 2.3 min (20 atoms, 200 k-points, spin-polarised, light settings) on 4 vCPUs, summing to 29 min.", "r²SCAN single point, 2 runs (20 atoms, 200 k-points, spin-polarised, light settings): 30 s to 2.8 min each on 16 vCPUs.", "r²SCAN single point (40 atoms, 128 k-points, spin-polarised, light settings): 6 s on one H100 GPU.", "r²SCAN single point, with its SCF unconverged, 4 runs (20 atoms, spin-polarised, light settings): from 2.9 min (196 k-points) to 5.5 min (200 k-points) on 4 vCPUs, summing to 15 min.", "r²SCAN single point with band energies (20 atoms, 242 k-points, bands at 113 k-points, spin-polarised): 5 s on one H100 GPU.", "Together these used 5.8 vCPU-hours and 3.2 min of an H100."]}}